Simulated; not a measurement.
{"formula": "Ag2CdZn3Ga2S8", "space_group": "P1", "property": "doping limits", "method": {"name": "r²SCAN supercells of the charged native defects, at one k-point, corrected for their size, and set against HSE06's band edges", "program": "VASP 6.6.1, with our DFT code for the band edges and the permittivity, and pydefect 0.10.1 for the correction", "known_error": "Where two crystals' limits differed by 0.75 eV or more, the one with the lower value had reached the higher measured carrier density in 26 of 26 p-type pairs, mostly against three oxides, and 36 of 47 n-type ones, and in wide gaps the limits can be too hopeful by 0.7 eV or more."}, "notes": ["A limit is the Fermi level at which the first of these native defects costs nothing, and says nothing of whether a dopant dissolves or is shallow.", "The remaining notes are on the crystal's structure and ground state.", "r²SCAN puts Cu's and Ag's filled d levels too high, so such a compound's gap is typically 0.6 to 1.1 eV too narrow, and can close."], "structure": {"cell": {"a": 6.421, "b": 6.683, "c": 7.917, "alpha": 90.15, "beta": 90.03, "gamma": 89.86}, "sites": [["Ag", "1a", 0, 0, 0], ["Ag", "1a", 0.4882, 0.3203, 0.515], ["Cd", "1a", 0.9903, 0.4999, 0.2605], ["Zn", "1a", 0.4889, 0.8412, 0.2557], ["Zn", "1a", 0.4868, 0.833, 0.7584], ["Zn", "1a", 0.9888, 0.4995, 0.7581], ["Ga", "1a", 0.4896, 0.3445, 1.0032], ["Ga", "1a", 0.985, 0.9879, 0.5137], ["S", "1a", 0.3424, 0.9647, 0.5087], ["S", "1a", 0.3532, 0.5067, 0.775], ["S", "1a", 0.3851, 0.5047, 0.2431], ["S", "1a", 0.3915, 0.0129, 0.0058], ["S", "1a", 0.8438, 0.3524, 0.9934], ["S", "1a", 0.8523, 0.8547, 0.2726], ["S", "1a", 0.8528, 0.823, 0.7412], ["S", "1a", 0.8839, 0.3138, 0.5241]], "relaxed_in": "r²SCAN", "starting_structure": "a calculated one from the Materials Project"}, "values": {"host_band_gap_eV": 2.66, "p_type_limit_above_valence_band_eV": 0.68, "n_type_limit_below_conduction_band_eV": 0.71, "growth_for_these_limits": "the best for each doping"}, "ground_state": {"method": "r²SCAN", "program": "our DFT code", "energy_above_hull_meV_per_atom": 8, "magnetic_order": "none"}, "notes_on_the_results": {"notes": ["The limits are from vacancies of Ag, Cd, Zn, Ga and S; interstitial Ag, Cd, Zn, Ga and S; the antisites S on Ag, S on Cd, S on Zn, S on Ga, Ag on S, Cd on S, Cd on Ag, Zn on S, Zn on Ag, Ga on S, Ga on Ag, Ga on Cd, Ga on Zn, Ag on Cd, Ag on Zn, Ag on Ga, Cd on Ga and Zn on Ga. Of the sites of S, only three were calculated. Net charges are in brackets, with any spin. With its electrons paired, each is taken at its usual charges, or, if it has none, at growing charges of both signs, up to one that is too great for it, and beyond 4 only as far as its ions' full charges lead. Unpaired electrons are tried where one of those states has a level for them. A listed state needn't be the defect's stable one anywhere in the gap, and at a high charge may include carriers that the host traps beside it. The supercell has 64 atoms, and its images lie 12.2 Å apart. There, at one mean-value k-point, away from Γ, VASP relaxed 205 defect structures with PBEsol, and then, with r²SCAN, each defect's best at each charge that it held. A relaxation stops, often at its first step in the second functional, once it is predicted to gain under 4 meV more in the first or 8 meV in the second, and that gain is counted. One that runs out of steps may have up to 50 meV left. The size correction (after Kumagai and Oba) uses a static permittivity of 8.6 to 9.0 by axis.", "Aligned by the mean electrostatic potential, HSE06's valence-band top lies 0.47 eV below r²SCAN's, and its conduction-band bottom 0.21 eV above r²SCAN's, whose gap is 1.99 eV with the supercell's settings. The chemical potentials are bounded by the crystal's competing phases, calculated in our DFT code with r²SCAN at 0 K. Any lower form of its own formula is ignored. These energies put the crystal 8 meV per atom above its competing phases of other formulas, which is within the functional's error, so it is taken as level with them, which narrows the chemical potentials' range or fixes them.", "p-type limit: 0.68 eV, counted from the valence-band top into the gap. With the Fermi level there, Cd on Ag (+) costs nothing. This is with chemical potentials, counted from the elements at 0 K, of −0.17 eV for Ag, −1.59 eV for Cd, −1.93 eV for Zn, −2.29 eV for Ga and −0.04 eV for S, in equilibrium with solid ZnS from the Materials Project, solid AgGaS₂ from the Materials Project, solid AgS₂ (structure by analogy), solid Ag₂S from the Materials Project and solid AgCd₂GaS₄ from the Materials Project. The limit depends on how stable solid AgS₂ really is, for which only a predicted structure was used.", "In that growth, with the Fermi level at the valence-band top, the formation energies, in the order in which the donors would pin it, are −0.68 eV for Cd on Ag (+), −0.67 eV for Ga on Zn (+), −0.55 eV for Zn on Ag (+), −0.53 eV for Ga on Cd (+), −0.38 eV for Ga on Ag (2+), 0.21 eV for interstitial Ag (+), 0.75 eV for the S vacancy (2+), 0.79 eV for interstitial Cd (2+), 0.96 eV for interstitial Zn (2+), 1.50 eV for Ag on S (3+), 1.61 eV for interstitial Ga (3+), 1.25 eV for S on Ga (2+, spin 1/2), 1.90 eV for S on Ag (3+), 1.30 eV for S on Zn (2+), 2.72 eV for Cd on S (4+), 1.43 eV for S on Cd (2+), 3.08 eV for Zn on S (4+), 3.95 eV for Ga on S (5+), 1.58 eV for S on Ag (2+, spin 1/2), 3.67 eV for Ga on S (4+, spin 1/2), 2.98 eV for Ga on S (3+), 2.99 eV for Cd on S (3+, spin 1/2), 2.23 eV for Cd on S (2+), 2.25 eV for interstitial Ga (2+, spin 1/2), 3.66 eV for Zn on S (3+, spin 1/2), 1.38 eV for S on Zn (+, spin 1/2), 1.42 eV for S on Cd (+, spin 1/2), 1.44 eV for Ga on Ag (+, spin 1/2), 1.47 eV for S on Ga (+), 1.51 eV for S on Ag (+), 3.07 eV for Zn on S (2+), 3.23 eV for Ag on S (2+, spin 1/2), 1.85 eV for Ag on S (+), 3.86 eV for Ga on S (2+, spin 1/2), 2.60 eV for interstitial Zn (+, spin 1/2), 2.78 eV for the S vacancy (+, spin 1/2), 2.79 eV for interstitial Ga (+), 2.90 eV for interstitial Cd (+, spin 1/2), 3.77 eV for Cd on S (+, spin 1/2), 4.28 eV for Zn on S (+, spin 1/2) and 4.57 eV for Ga on S (+). Where a defect costs more at a greater charge, by these energies it never takes that charge with the Fermi level in the gap. Cd on Ag (+) has 4 S at 2.53 Å, where Ag had 4 S at 2.52 to 2.56 Å.", "n-type limit: 0.71 eV, counted from the conduction-band bottom into the gap. With the Fermi level there, Ag on Zn (−) costs nothing. This is with chemical potentials, counted from the elements at 0 K, of 0.00 eV for Ag, −0.85 eV for Cd, −1.19 eV for Zn, −0.99 eV for Ga and −0.77 eV for S, in equilibrium with elemental Ag, solid ZnS from the Materials Project, solid AgGaS₂ from the Materials Project, solid AgCd₂GaS₄ from the Materials Project and solid CdGa₂S₄ from the Materials Project.", "In that growth, with the Fermi level at the conduction-band bottom, the formation energies, in the order in which the acceptors would pin it, are −0.71 eV for Ag on Zn (−), −0.70 eV for the Ag vacancy (−), −0.65 eV for Ag on Cd (−), −0.57 eV for Zn on Ga (−), −0.79 eV for the Zn vacancy (2−), −0.68 eV for the Cd vacancy (2−), −0.32 eV for Cd on Ga (−), −0.04 eV for Ag on Ga (2−), 0.59 eV for the Ga vacancy (3−), 1.32 eV for the Ga vacancy (2−, spin 1/2), 1.75 eV for the S vacancy (2−), 0.97 eV for Ag on Ga (−, spin 1/2), 2.31 eV for interstitial S (2−), 1.24 eV for Ga on Zn (−), 1.29 eV for the Zn vacancy (−, spin 1/2), 1.35 eV for Ga on Cd (−), 4.14 eV for Ga on S (3−), 1.39 eV for the Cd vacancy (−, spin 1/2), 4.32 eV for Ag on S (3−), 6.33 eV for Zn on S (4−), 5.17 eV for Zn on S (3−, spin 1/2), 1.75 eV for the S vacancy (−, spin 1/2), 3.54 eV for Ga on S (2−, spin 1/2), 3.59 eV for Ag on S (2−, spin 1/2), 7.19 eV for Cd on S (4−), 5.85 eV for Cd on S (3−, spin 1/2), 4.22 eV for Zn on S (2−), 4.28 eV for Cd on S (2−), 2.80 eV for interstitial S (−, spin 1/2), 2.86 eV for Ag on S (−), 3.36 eV for Ga on S (−), 4.09 eV for Cd on S (−, spin 1/2) and 4.11 eV for Zn on S (−, spin 1/2). Where a defect costs more at a greater charge, by these energies it never takes that charge with the Fermi level in the gap. Ag on Zn (−) has 4 S at 2.51 to 2.54 Å, where Zn had 4 S at 2.35 to 2.38 Å.", "HSE06 often falls short in a gap this wide. DD-RSH-CAM, a hybrid whose exact exchange follows the crystal's screening in r²SCAN, puts the band edges 3.3 eV apart, by our DFT code and without spin–orbit coupling. With its edges in place of HSE06's, the same defects would give a p-type limit of 1.08 eV and an n-type limit of 0.94 eV. In our tests on four oxides and nitrides, published n-type limits lay within about 0.2 eV of DD-RSH-CAM's, and three p-type ones between the two hybrids'.", "S on Cd (4+), S on Cd (3+), S on Zn (4+), S on Zn (3+) and S on Ga (3+) are left out, since each doesn't hold that charge here, and takes electrons from the valence band or from distant atoms. Whether a defect holds a charge was tested only in PBEsol or r²SCAN, so a state that is left out might be held with the Fermi level between r²SCAN's band edge and HSE06's. A hole or an electron in a wide orbital that is made of a band's own states is taken to move with that band's edge from r²SCAN to HSE06. The formation energies above include that change, which is 0.47 eV for the Cd vacancy (−, spin 1/2) and 0.47 eV for the Zn vacancy (−, spin 1/2)."]}, "run_times": {"this_property": ["Our DFT code, r²SCAN single point (16 atoms, 36 k-points): 23 s on 4 vCPUs (AMD EPYC).", "Our DFT code, HSE06 single point with band energies (16 atoms, 36 k-points, bands at 1 k-point): 5.1 min on 16 vCPUs (AMD EPYC).", "Our DFT code, r²SCAN single point with band energies (16 atoms, 60 k-points, bands at 4 k-points): 17 s on 16 vCPUs (AMD EPYC).", "Our DFT code, r²SCAN DFPT Γ-point phonons, permittivity and Born charges with their ground state (16 atoms, 48 k-points, further k-points of its own for the field's response): 3.4 min on 16 vCPUs (AMD EPYC).", "pydefect, finite-size charge corrections, 279 runs: 2 to 4 s each on 4 vCPUs, summing to 11 min.", "Our DFT code, r²SCAN DFPT permittivity and Born charges with their ground state (16 atoms, 48 k-points, further k-points of its own for the field's response): 2.2 min on 16 vCPUs (AMD EPYC).", "Our DFT code, RPA@r²SCAN dielectric matrix at one q-point with its ground state (16 atoms, 2 k-points, 1,417 empty bands, 150 eV screening cutoff): 36 s on 16 vCPUs (AMD EPYC).", "Our DFT code, DD-RSH-CAM single point (16 atoms, 36 k-points): 5.8 min on 16 vCPUs (AMD EPYC).", "Our DFT code, DD-RSH-CAM's screened stand-in single point with band energies (16 atoms, 36 k-points, bands at 1 k-point): 8.6 min on 16 vCPUs (AMD EPYC).", "Its runs, timed or not, include those on the perfect crystal, and any on an element, but not those behind its hull of competing phases."]}}